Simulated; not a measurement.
{"formula": "Rb3U3SnSe8", "space_group": "R-3m", "property": "electric field gradients and quadrupole couplings", "method": {"name": "r²SCAN+rVV10", "program": "dft", "known_error": "In our tests on 74 crystals, none a known magnet or with a U, 83 quadrupole couplings lay typically 10% from the measured ones, but small ones can be far off, and in four salts with nearly degenerate d orbitals Fe's Mössbauer splittings were mostly 1.6 to 3 times too large."}, "notes": ["The gradients are for atoms at rest. Vzz is the tensor's principal value of largest size. A coupling is the size of eQVzz/h, for the isotope's tabulated quadrupole moment Q (Stone, IAEA, INDC(NDS)-0833, 2021). A site's number counts its element's sites in the structure's order.", "Spin–orbit coupling is left out, which can move the gradients at and beside U and Sn. In our tests it moved some heavy elements' by next to nothing, and Bi's in Bi₂Se₃ by over half.", "The gradients are those of the magnetic state, whose order, uneven filling of the orbitals or slight distortion can give a site a gradient or an asymmetry that the structure's symmetry forbids. Where it makes a site's atoms differ, the largest is given. An NQR line leaves out the hyperfine field of that order, which would split it.", "The remaining notes are on the crystal's structure and ground state.", "A partly filled 5f shell has several states in r²SCAN, and a calculation can end in one that is up to 0.1 eV per atom above the lowest, with another gap and another ranking of the magnetic orders.", "The ground state's moments on uranium are the spins alone, without the orbital moments that spin–orbit coupling brings. The real moments on uranium, and their order, may be quite different, or they may vanish.", "r²SCAN puts the filled 5f levels of uranium too high and the empty ones too low, which can close a gap, and then makes its magnetic order unreliable.", "r²SCAN+rVV10 can give a metal moments that are too large, or that the real one lacks, and can choose the wrong order."], "caution": "Some of these results are doubtful; see the notes after them.", "values": {"sites": {"Rb": {"Vzz_1e21_V_per_m2": -4.1, "asymmetry": 0.74, "Vzz_axis": "along c", "isotope": "87Rb", "quadrupole_coupling_size_MHz": 13.2, "highest_NQR_line_MHz": 7.19}, "U": {"Vzz_1e21_V_per_m2": null}, "Sn": {"Vzz_1e21_V_per_m2": -1.9, "asymmetry": 0.0}, "Se1": {"Vzz_1e21_V_per_m2": -1.21, "asymmetry": 0.0}, "Se2": {"Vzz_1e21_V_per_m2": 7.1, "asymmetry": 0.18}}}, "structure": {"cell": {"a": 8.525, "c": 23.581}, "sites": [["Rb", "9d", 0.5, 0, 0.5], ["U", "9e", 0.5, 0, 0], ["Sn", "3a", 0, 0, 0], ["Se", "6c", 0, 0, 0.267], ["Se", "18h", 0.1593, 0.8407, 0.6013]], "relaxed_in": "r²SCAN+rVV10", "starting_structure": "a calculated one from the Alexandria database"}, "ground_state": {"method": "r²SCAN+rVV10", "program": "dft", "energy_above_hull_meV_per_atom": 5, "magnetic_order": "ferromagnetic", "kind_of_order_is_decided_in_this_method": false}, "notes_on_the_results": {"notes": ["In 10²¹ V/m², Vzz comes out as +8.23 (asymmetry 0.32) at U. That isn't given as a value, since the f shell may be partly filled, and this calculation can't be relied on for which of its orbitals are filled.", "At Sn, Se1 and Se2, a coarser mesh of k-points may change the gradient by up to a quarter, or by 0.04 × 10²¹ V/m² where it is small.", "The remaining notes are on the crystal's structure and ground state.", "The magnetic order is undecided, since the lowest states are too close to rank with confidence."]}, "run_times": {"this_property": ["r²SCAN+rVV10 single point with electric field gradients, 2 runs (15 atoms, spin-polarised): 2.4 min (6×6×6 k-mesh) and 3.1 min (432 k-points) on 16 vCPUs (Intel Xeon)."]}}